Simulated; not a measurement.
{"formula": "Co3Rh", "space_group": "Pmm2", "property": "electric field gradients and quadrupole couplings", "method": {"name": "r²SCAN", "program": "dft", "known_error": "In our tests on 74 crystals, none a known magnet or with a U, 83 quadrupole couplings lay typically 10% from the measured ones, but small ones can be far off, and in four salts with nearly degenerate d orbitals Fe's Mössbauer splittings were mostly 1.6 to 3 times too large."}, "notes": ["The gradients are for atoms at rest. Vzz is the tensor's principal value of largest size. A coupling is the size of eQVzz/h, for the isotope's tabulated quadrupole moment Q (Stone, IAEA, INDC(NDS)-0833, 2021). A site's number counts its element's sites in the structure's order.", "The gradients are those of the magnetic state, whose order, uneven filling of the orbitals or slight distortion can give a site a gradient or an asymmetry that the structure's symmetry forbids. Where it makes a site's atoms differ, the largest is given. An NQR line leaves out the hyperfine field of that order, which would split it.", "The remaining notes are on the crystal's structure and ground state.", "r²SCAN puts the magnetic metals Cr, Fe and Co too low in energy beside many of their compounds, so one that has been made can seem unstable, most of all where that element is among its competing phases.", "r²SCAN can give a metal moments that are too large, or that the real one lacks, and can choose the wrong order."], "caution": "Some of these results are doubtful; see the notes after them.", "structure": {"cell": {"a": 2.685, "b": 4.073, "c": 4.311}, "sites": [["Co", "1a", 0, 0, 0], ["Co", "1b", 0, 0.5, 0.3636], ["Co", "1c", 0.5, 0, 0.4723], ["Rh", "1d", 0.5, 0.5, 0.8586]], "relaxed_in": "r²SCAN", "starting_structure": "a calculated one from the Alexandria database"}, "values": {"sites": {"Co1": {"Vzz_1e21_V_per_m2": -2.75, "asymmetry": 0.19, "Vzz_axis": "along b", "isotope": "59Co", "quadrupole_coupling_size_MHz": 28.0, "highest_NQR_line_MHz": 5.97}, "Co2": {"Vzz_1e21_V_per_m2": 1.69, "asymmetry": 0.86, "Vzz_axis": "along b", "isotope": "59Co", "quadrupole_coupling_size_MHz": 17.1, "highest_NQR_line_MHz": 3.38}, "Co3": {"Vzz_1e21_V_per_m2": 0.41, "asymmetry": 0.16, "Vzz_axis": "along b", "isotope": "59Co", "quadrupole_coupling_size_MHz": 4.13, "highest_NQR_line_MHz": 0.883}, "Rh": {"Vzz_1e21_V_per_m2": 1.65, "asymmetry": 0.24}}}, "ground_state": {"method": "r²SCAN", "program": "dft", "energy_above_hull_meV_per_atom": 45, "magnetic_order": "ferromagnetic"}, "notes_on_the_results": {"notes": ["By Löwdin's projections, Co1's d orbitals hold 7.69 electrons, and dxy + dx²−y² − (dxz + dyz)/2 − dz² is −0.02, with z along the axis of Vzz; Co2's d orbitals hold 7.69 electrons, and dxy + dx²−y² − (dxz + dyz)/2 − dz² is +0.02, with z along the axis of Vzz; Co3's d orbitals hold 7.72 electrons, and dxy + dx²−y² − (dxz + dyz)/2 − dz² is +0.06, with z along the axis of Vzz. These counts move charge from anions to cations, so they compare only between sites with like neighbours, and to about 0.03 electron. A positive imbalance makes Vzz more positive, but uneven p orbitals, which aren't counted, often outweigh it.", "At Rh, a coarser mesh of k-points may change the gradient by up to a quarter, or by 0.04 × 10²¹ V/m² where it is small.", "Where the asymmetry is near 1, Vzz's sign and axis say little.", "The remaining notes are on the crystal's structure and ground state.", "Another structure of this formula, one built by analogy with a form of RhIr₃, in space group Pm-3m, lies 27 meV per atom below the crystal.", "The ground state leaves out spin–orbit coupling, which is strong on Rh, and can change or remove the moments, and with them the order and any gap."]}, "run_times": {"this_property": ["r²SCAN single point with electric field gradients, 2 runs (4 atoms, spin-polarised): 2.3 min (7,800 k-points) and 6.8 min (21,280 k-points) on 16 vCPUs (Intel Xeon).", "r²SCAN single point (4 atoms, 4,356 k-points, spin-polarised): 77 s on 16 vCPUs (Intel Xeon).", "Together these used 2.8 vCPU-hours."]}}